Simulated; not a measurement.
{"formula": "Mg2MnTcN4", "space_group": "P2", "property": "relaxed structure and formation energy", "method": {"name": "r²SCAN", "program": "dft", "known_error": "On compounds other than oxides and halides in our tests, it missed measured formation enthalpies by 0.06 eV per atom and volumes by 1.6% on average. Its competing phases and elements may have used any of our builds. Put on one zero, their energies agreed within 0.13 meV per atom in nine of ten, but about one magnetic run in fifty ended in another state."}, "notes": ["A learned potential took the relaxation's first steps, and DFT finished it. No distortion of lower symmetry was looked for, except any that an order of spins or orbitals brings, so the crystal may be unstable against one.", "The hull is built from a list of measured and predicted phases of these elements, in the same method. Most of those were relaxed by a learned potential and then loosely by DFT, which in a few left the potential's cell as it was.", "In our tests the cohesive energies of 22 transition metals missed by 0.4 eV per atom on average, and a compound carries its elements' errors in proportion.", "The density takes Tc's mass number as 98.", "A label such as Mg1 counts that element's sites, in the structure's order.", "Our list of phases has no other structure of this formula, so none was compared.", "Technetium has no stable isotope, so this crystal is radioactive.", "r²SCAN can choose the wrong magnetic order, or give one to a crystal that really has none."], "caution": "Some of these results are doubtful; see the notes after them.", "values": {"formation_energy_eV_per_atom": -0.704, "energy_above_hull_meV_per_atom": 10, "cohesive_energy_eV_per_atom": 4.71, "band_gap_eV": 0.54, "gap_is_direct": false, "least_direct_gap_eV": 0.86, "density_g_per_cm3": 5.62, "volume_Å3_per_atom": 9.51, "magnetic_order": "ferrimagnetic", "kind_of_order_is_decided_in_this_method": true, "net_moment_μB_per_formula_unit": 3.0, "dimensions_of_bonding": 3, "is_polar": true, "nearest_neighbours_Å": {"Mn–N": 2.01, "Tc–N": 2.04, "Mg–N": 2.11}, "neighbours": {"Mg1 and Mg2": "6 N at 2.11 to 2.18 Å [MgN₆ octahedron, angles 84 to 97°]", "Mg3 and Mg4": "6 N at 2.19 to 2.22 Å [MgN₆ octahedron, angles 83 to 97°]", "Mn1": "6 N (4 at 2.04 and 2 at 2.05 Å), 2 Mn at 2.89 and 2.98 Å, 6 Mg (4 at 3.00 and 2 at 3.05 Å) and 4 Tc (2 at 3.05 and 2 at 3.06 Å) [MnN₆ octahedron, angles 87 to 93°]", "Mn2": "6 N (2 at 2.01, 2 at 2.04 and 2 at 2.05 Å), 4 Tc (2 at 2.88 and 2 at 2.94 Å) and 2 Mn at 2.89 and 2.98 Å [MnN₆ octahedron]", "Tc1 and Tc2": "6 N at 2.04 to 2.16 Å, 2 Tc (1 at 2.64 and 1 at 3.23 Å), 4 Mn at 2.88 to 3.06 Å and 6 Mg at 2.94 to 3.10 Å [TcN₆ octahedron, angles 82 to 100°]", "N1 and N4": "2 Tc at 2.04 to 2.16 Å, 1 Mn at 2.04 Å and 3 Mg at 2.11 to 2.21 Å", "N2 and N3": "2 Mn at 2.01 to 2.05 Å, 1 Tc at 2.08 to 2.10 Å and 3 Mg at 2.16 to 2.22 Å"}, "shortest_distances_of_other_pairs_Å": {"Mg–Mg": 2.87}, "lowest_mixture_of_other_formulas": [{"formula": "MgMnN2", "space_group": "R-3m", "share_of_atoms": 0.5, "formation_energy_eV_per_atom": -0.854, "structure_is_from": "the Materials Project"}, {"formula": "Mg2TcN3", "space_group": "P-1", "share_of_atoms": 0.375, "formation_energy_eV_per_atom": -0.711, "structure_is_by_analogy": true}, {"formula": "Tc2N", "space_group": "P6_3/mmc", "share_of_atoms": 0.094, "formation_energy_eV_per_atom": -0.209, "structure_is_from": "the Materials Project"}, {"formula": "N2", "space_group": "Pa-3", "share_of_atoms": 0.031, "formation_energy_eV_per_atom": -0.016, "structure_is_from": "the Materials Project"}], "energy_above_that_mixture_meV_per_atom": 10}, "structure": {"cell": {"a": 5.188, "b": 5.874, "c": 5.268, "beta": 108.67}, "sites": [["Mg", "1a", 0, 0, 0], ["Mg", "1a", 0, 0.4886, 0], ["Mg", "1c", 0.5, 0.2428, 0], ["Mg", "1c", 0.5, 0.7442, 0], ["Mn", "1b", 0, 0.2438, 0.5], ["Mn", "1b", 0, 0.7361, 0.5], ["Tc", "1d", 0.5, 0.5215, 0.5], ["Tc", "1d", 0.5, 0.9711, 0.5], ["N", "2e", 0.2347, 0.7464, 0.2537], ["N", "2e", 0.2362, 0.4944, 0.7292], ["N", "2e", 0.2362, 0.9897, 0.7251], ["N", "2e", 0.2562, 0.2442, 0.2764]], "relaxed_in": "r²SCAN", "before_relaxation": {"source": "a calculated one from the Alexandria database", "space_group": "P2/m", "cell": {"a": 5.195, "b": 2.949, "c": 5.305, "beta": 108.77}, "sites": [["Mg", "1a", 0, 0, 0], ["Mg", "1e", 0.5, 0.5, 0], ["Mn", "1f", 0, 0.5, 0.5], ["Tc", "1g", 0.5, 0, 0.5], ["N", "2m", 0.2362, 0, 0.7291], ["N", "2n", 0.2461, 0.5, 0.2645]]}}, "notes_on_the_results": {"notes": ["The crystal's relaxation began in space group P2/m with 8 atoms in the primitive cell, and didn't keep that symmetry.", "Through their 6 N, Mg1 and Mg2 each share edges with 6 Mg, 4 Mn and 2 Tc, and corners with 6 Tc. Through their 6 N, Mg3 and Mg4 each share edges with 6 Mg, 2 Mn and 4 Tc, and corners with 6 Mn. Through its 6 N, each Mn shares edges with 6 Mg, 2 Mn and 4 Tc, and corners with 6 Mg. Through its 6 N, each Tc shares edges with 6 Mg, 4 Mn and 2 Tc, and corners with 6 Mg.", "The formation energy is relative to hcp Mg, antiferromagnetic δ-Mn (lower in r²SCAN than its usual form), hcp Tc and N₂ molecules.", "The band gap runs from the top of the valence bands at the zone-boundary point k = (0, 0.5, 0) in the majority spin to the bottom of the conduction bands at Γ in the other. The least direct gap within one spin lies at the zone-boundary point k = (0, 0.5, 0). Here k is in the reciprocal axes of the conventional cell.", "Without a U, the gap in r²SCAN of a compound with moments on an open d shell can be several times too narrow."]}, "run_times": {"relaxation_and_ground_state": ["The learned potential PET-OMat, first guess at the structure, which DFT may not use (8 atoms): 10 s on 4 vCPUs (AMD EPYC).", "r²SCAN single point, 4 runs (8 atoms): from 14 s to 20 s (both of those: 120 k-points, spin-polarised) on 4 vCPUs (Intel Xeon), summing to 64 s.", "r²SCAN single point, 29 runs (spin-polarised): from 9 s (8 atoms, 490 k-points, light settings) to 4.3 min (32 atoms, 330 k-points) on 16 vCPUs (Intel Xeon), summing to 20 min.", "r²SCAN relaxation, 7 runs (spin-polarised): from 21 s (8 atoms, 490 k-points, 5 steps) to 8.9 min (32 atoms, 140 k-points, 11 steps) on 16 vCPUs (Intel Xeon), summing to 13 min.", "r²SCAN single point (32 atoms, 150 k-points, spin-polarised, light settings): 7.2 min on 16 vCPUs (Intel Xeon).", "r²SCAN single point (32 atoms, 140 k-points, spin-polarised): 56 min on 4 vCPUs (Intel Xeon).", "r²SCAN relaxation, 3 runs (32 atoms, spin-polarised): from 60 s (75 k-points, 2 steps) to 10 min (140 k-points, 10 steps) on 16 vCPUs (Intel Xeon), summing to 13 min.", "r²SCAN relaxation, 3 runs (8 atoms, spin-polarised): from 48 s (490 k-points, 5 steps) to 2.9 min (1,152 k-points, 4 steps) on 4 vCPUs (Intel Xeon), summing to 5.5 min.", "r²SCAN single point, 7 runs (spin-polarised): from 18 s (8 atoms, 120 k-points) to 4.8 min (16 atoms, 280 k-points) on 4 vCPUs (Intel Xeon), summing to 13 min.", "r²SCAN relaxation (32 atoms, 75 k-points, spin-polarised, 2 steps): 3.1 min on 16 vCPUs (Intel Xeon).", "r²SCAN single point with band energies, 3 runs (16 atoms, 280 k-points, spin-polarised): from 1.7 min (bands at 8 k-points) to 3.9 min (bands at 283 k-points) on 4 vCPUs (Intel Xeon), summing to 8.0 min.", "Together these used 21 vCPU-hours."]}}